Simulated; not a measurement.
{"material": "amorphous C₅₇Si₂₈O₁₀H₅ at 2.458 g/cm³", "nominal_atomic_percent": {"C": 57.0, "H": 5.0, "O": 10.0, "Si": 28.0}, "how_its_cells_were_made": "Learned potentials (NEPs) cooled 6 melts of about 104 atoms (starting temperature 4000 K) at 35 to 560 K/ps, at the stated density. Of several coolings of each, the amorphous one of lowest energy was annealed by the learned potential PET-MAD. The amorphous ones were 5 from NEP89. VASP, in r²SCAN+rVV10 without spin, then relaxed each glass's atoms at 0 K. Springs hindered gas molecules from forming while it was hot, and O from bonding to C or H. The density is an input. So fast a quench leaves far more dangling bonds than a real film has, and the composition may really crystallise or unmix.", "remarks": ["Some of these results are doubtful; see the notes after them."], "cells": 5, "density": {"method": "It's an input.", "g_per_cm3": 2.46}, "pressure": {"method": "The static pressure at that density, in r²SCAN+rVV10 by our DFT code.", "known_error": "It was within 1.5 GPa of VASP's in 19 films. It depends on the quench, and isn't a prediction of a deposited film's stress.", "gpa": -0.4}, "thermal_conductivity": {"method": "Calculated by the harmonic theory of Allen and Feldman, in r²SCAN+rVV10 without spin, by our plane-wave PAW DFT code. That relaxed each cell's atoms again at its volume, to 0.003 eV/Å, and found its force constants by perturbation theory, at 500 eV and the k-point (¼, ¼, ¼). They were interpolated to 4×4×4 wavevectors. The long-ranged forces of the Born charges are left out in every cell, where the filled and empty levels at that k-point, which may be a defect's, lie within 0.5 eV, and the levels there are smeared by 0.05 eV. A mode's diffusivity sums its couplings to the others by the heat flux, and we gave that sum's delta function a Gaussian's standard deviation of 1.9 to 2 meV, which is four spacings of the lower half of the modes. The modes have Bose–Einstein statistics, and the structure is frozen at every temperature. Anharmonicity, the long free paths of sound waves, any electrons' heat and a film's interfaces are left out.", "known_error": "It failed its check, and can read far too low. For 17 films of silicon nitride, silicon and carbon at room temperature, it gave a median 0.7 of the measured value, and 0.4 to 1.0 for eight in ten. It told them apart no better than one constant does. Hydrogenated silicon came out at a third of the measured value, and a bulk diamond-like carbon at under a tenth. Three carbon films read 0.8 to 1.5 at room temperature, and 0.4 to 0.9 at 100 K.", "numerical_tests": "In tests on ten networks' cells, more k-points moved the value at 300 K by 1% or less, and the Born charges' forces by up to 3%. Twice the atoms raised silicon's by 11%. VASP's force constants, with our own sum, agreed within about 1% in one cell.", "cautions": ["Some of these results are doubtful; see the notes after them."], "at_300_k_w_per_m_k": 1.01, "its_standard_error_over_the_cells": 0.01, "by_cell_at_300_k_w_per_m_k": {"1": 1.0, "2": 0.988, "3": 1.06, "4": 0.977, "5": 1.02}, "thermal_diffusivity_at_300_k_mm2_per_s": 0.533, "by_temperature_w_per_m_k": {"100 K": 0.408, "150 K": 0.633, "200 K": 0.8, "250 K": 0.92, "300 K": 1.01, "400 K": 1.12, "500 K": 1.19, "600 K": 1.23}, "notes_on_the_results": {"cautions": ["In cells 1, 2, 3 and 5, halving or doubling the Gaussian changes the value at 100 K by 10 to 13%."]}}, "minimum_thermal_conductivity": {"method": "Cahill and Pohl's formula, for comparison, with the speeds of sound from Voigt's averages of VASP's r²SCAN+rVV10 elastic constants. For those a learned potential proposed how the ions follow a strain.", "known_error": "For 17 films, the value at 300 K was a median 0.75 of the measured one, and 0.55 to 1.5 for eight in ten. It told them apart no better than one constant does.", "longitudinal_and_transverse_speeds_km_per_s": [9.42, 5.5], "at_300_k_w_per_m_k": 1.6, "at_high_temperature_w_per_m_k": 2.3}, "thermodynamics": {"method": "Our harmonic sums over the same r²SCAN+rVV10 modes of our DFT code, at constant volume.", "known_error": "They weren't checked against measurements. They leave out anharmonicity, expansion, the glass transition and the configurational entropy.", "heat_capacity_j_per_g_k": {"100 K": 0.201, "150 K": 0.365, "200 K": 0.518, "250 K": 0.653, "300 K": 0.77, "400 K": 0.956, "500 K": 1.09, "600 K": 1.18}, "vibrational_entropy_at_300_k_j_per_k_and_mole_of_atoms": 9.79, "zero_point_energy_mev_per_atom": 131.0}, "vibrations": {"method": "Our sums over the same harmonic r²SCAN+rVV10 modes and Allen–Feldman diffusivities of our DFT code, with the cells pooled. A participation ratio is 1 where all atoms share a mode's energy equally.", "known_error": "They weren't checked against measurements. In four cells of various glasses, VASP's wavenumbers agreed within about 5 cm⁻¹ (root mean square). So small a cell describes the lowest band poorly, and overstates a localised mode's participation ratio.", "columns": ["per cent of the modes", "their mean diffusivity in mm²/s", "per cent of the conductivity at 300 K", "their mean participation ratio at Γ"], "by_wavenumber_per_cm": {"0 to 200": [9.1, 0.976, 31.9, 0.3], "200 to 400": [21.4, 0.637, 42.8, 0.37], "400 to 600": [18.2, 0.399, 17.5, 0.38], "600 to 800": [16.5, 0.213, 5.7, 0.29], "800 to 1000": [11.6, 0.137, 1.6, 0.17], "1000 to 1200": [8.7, 0.082, 0.4, 0.13], "1200 to 1400": [7.4, 0.052, 0.1, 0.11], "1400 to 1600": [5.0, 0.028, 0.0, 0.08], "1600 to 1800": [0.4, 0.004, 0.0, 0.04], "2000 to 2200": [0.1, 0.0, 0.0, 0.01], "2200 to 2400": [0.1, 0.0, 0.0, 0.01], "2800 to 3000": [0.7, 0.0, 0.0, 0.01], "3000 to 3200": [0.8, 0.001, 0.0, 0.01]}}, "notes_on_the_results": {"remarks": ["1 of the 6 melts ended with crystallites or stacked layers, and is left out."]}, "run_times": ["r²SCAN+rVV10 relaxation, perturbation theory and Allen–Feldman sums in our DFT code, 5 runs (103 to 104 atoms): 452 to 497 s each on 16 vCPUs (AMD EPYC)."]}